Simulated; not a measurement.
{"formula": "BaGeTeO6", "space_group": "P312", "property": "point defect", "of": {"defect": "Ge on Te's site"}, "method": {"name": "DD-RSH-CAM supercell at one k-point, with the atoms held where r²SCAN left them after a search in PBEsol, and corrected for its size", "program": "VASP 6.6.1, with our DFT code for the band gap and the permittivities, and pydefect 0.10.1 for the correction"}, "notes": ["Charges from +2 to −2 were calculated, in a supercell of 72 atoms whose images lie 10.2 Å apart. There, at one mean-value k-point, away from Γ, VASP relaxed 20 defect structures with PBEsol, and then, with r²SCAN, the best at each charge that the defect held. A relaxation stops, often at its first step in the second functional, once it is predicted to gain under 4 meV more in the first or 8 meV in the second, and that gain is counted. One that runs out of steps may have up to 50 meV left. The size correction (after Kumagai and Oba) uses a static permittivity of 7.8 to 10.6 by axis.", "The remaining notes are on the crystal's structure and ground state.", "The gap in r²SCAN is typically 20 to 30% too narrow, by our tests."], "caution": "Some of these results are doubtful; see the notes after them.", "values": {"stable_charges": null, "transition_levels": null}, "structure": {"cell": {"a": 5.11, "c": 5.848}, "sites": [["Ba", "1a", 0, 0, 0], ["Ge", "1d", "1/3", "2/3", 0.5], ["Te", "1f", "2/3", "1/3", 0.5], ["O", "6l", 0.0039, 0.3885, 0.6856]], "relaxed_in": "r²SCAN", "starting_structure": "a calculated one, made by putting other elements into a structure from the Materials Project or the Crystallography Open Database and relaxing it with the learned potential PET-OMat"}, "ground_state": {"method": "r²SCAN", "program": "our DFT code", "energy_above_hull_meV_per_atom": 0, "magnetic_order": "none"}, "notes_on_the_results": {"notes": ["VASP then ran DD-RSH-CAM on five of the defect's structures and on the perfect cell, with the atoms held. Those are the states that were stable in r²SCAN or might become so, and the hybrid hasn't tested any other charge. The valence-band top is the perfect cell's highest level, moved by r²SCAN's step from its k-point to the true top, and the gap of 7.1 eV is DD-RSH-CAM's by our DFT code. These values leave out spin–orbit coupling, which hardly changes the ground state's gap. DD-RSH-CAM's share of exact exchange falls from 100% at short range to 31% at long range, which is the inverse of the crystal's electronic permittivity, and is half way between at 0.3 Å.", "Its levels in DD-RSH-CAM aren't settled, since not every run finished soundly.", "Counting from the valence-band top, the study from r²SCAN's energies, in HSE06's gap of 5.0 eV, has (+2/+1) at 0.10 eV; (+1/0) at 1.17 eV; (0/−1) at 1.78 eV; (−1/−2) at 2.43 eV. That puts (+2/+1) 4.93 eV, (+1/0) 3.86 eV, (0/−1) 3.24 eV and (−1/−2) 2.60 eV below HSE06's conduction-band bottom. Not all of that study's levels are settled.", "These further numbers aren't settled. By DD-RSH-CAM's own states, at +1, 0, −1 and −2, (+1/0) lies 2.52 eV above the valence-band top, (0/−1) lies 3.39 eV above the valence-band top and (−1/−2) lies 3.06 eV below the conduction-band bottom.", "Another form of this crystal is 3 meV per atom lower, so this one may be unstable to a distortion that this supercell can't hold."], "on_the_method": {"known_error": "This sort of defect wasn't checked systematically, but donors' levels deeper than 0.1 eV were 0.4 eV from measured ones on average, and anion vacancies' 0.2 eV."}}, "run_times": {"this_property": ["Our DFT code, r²SCAN DFPT permittivity and Born charges with their ground state (9 atoms, 81 k-points, further k-points of its own for the field's response): 18 s on 4 vCPUs (AMD EPYC).", "Our DFT code, RPA@r²SCAN dielectric matrix at one q-point with its ground state (9 atoms, 3 k-points, 1,187 empty bands, 150 eV screening cutoff): 12 s on 16 vCPUs (Intel Xeon).", "Our DFT code, DD-RSH-CAM single point (9 atoms, 4×4×4 k-mesh): 28 s on 16 vCPUs (Intel Xeon).", "Our DFT code, DD-RSH-CAM's screened stand-in single point with band energies (9 atoms, 4×4×4 k-mesh, bands at 1 k-point): 33 s on 16 vCPUs (Intel Xeon).", "Our DFT code, r²SCAN single point (9 atoms, 81 k-points): 8 s on 4 vCPUs (Intel Xeon).", "Our DFT code, HSE06 single point with band energies (9 atoms, 4×4×4 k-mesh, bands at 1 k-point): 23 s on 16 vCPUs (AMD EPYC).", "Our DFT code, r²SCAN single point with band energies (9 atoms, 180 k-points, bands at 4 k-points): 15 s on 4 vCPUs (AMD EPYC).", "Our DFT code, r²SCAN DFPT Γ-point phonons, permittivity and Born charges with their ground state (9 atoms, 81 k-points, further k-points of its own for the field's response): 20 s on 16 vCPUs (AMD EPYC).", "pydefect, finite-size charge corrections, 23 runs: 2 to 3 s each on 4 vCPUs, summing to 52 s.", "Its runs, timed or not, include those on the perfect crystal, and the semilocal search for the defect's structures."]}}